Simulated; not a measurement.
{"formula": "La2Au4ZnBi", "space_group": "P-3m1", "property": "plasma frequency and Fermi velocity", "method": {"name": "r²SCAN", "program": "The DFT code and BoltzTraP2 26.3.1", "known_error": "In our tests on 28 metals, its plasma frequencies missed the measured ones by 13% in the median and were mostly too high, most of all in the magnets Fe and FeSn, at 1.7 and 2.6 times the measured."}, "notes": ["BoltzTraP2 interpolated the bands from 966 irreducible k-points. The sums over the Fermi surface are at 300 K, without spin–orbit coupling. The plasma frequency is Drude's, unscreened. All electrons are taken to have one mean free path λ, which isn't calculated. Correlations that make electrons heavier are left out."], "structure": {"cell": {"a": 4.775, "c": 9.738}, "sites": [["La", "2d", "1/3", "2/3", 0.248], ["Au", "2d", "1/3", "2/3", 0.6276], ["Au", "2d", "1/3", "2/3", 0.9319], ["Zn", "1a", 0, 0, 0], ["Bi", "1b", 0, 0, 0.5]], "relaxed_in": "r²SCAN", "starting_structure": "a calculated one from the Open Quantum Materials Database"}, "values": {"plasma_frequency_eV": 3.36, "rms_fermi_velocity_1e5_m_per_s": 5.45, "resistivity_times_mean_free_path_1e-16_ohm_m2": 26.3, "lowest_plasma_frequency_eV": 2.33, "highest_plasma_frequency_eV": 3.77, "resistivity_times_mean_free_path_along_best_axis_1e-16_ohm_m2": 21.1, "resistivity_times_mean_free_path_along_worst_axis_1e-16_ohm_m2": 51.5}, "ground_state": {"method": "r²SCAN", "program": "dft", "energy_above_hull_meV_per_atom": 68, "magnetic_order": "none"}, "notes_on_the_results": {"notes": ["The plasma frequency is 3.77 eV in the ab plane and 2.33 along c, with a root mean square of 3.36. On their own k-mesh, these sums have 0.35 states per eV and atom at the Fermi level.", "The resistivity times λ is 21.1 × 10⁻¹⁶ Ω m² in the ab plane and 51.5 along c, with a harmonic mean of 26.3."]}, "run_times": {"this_property": ["r²SCAN single point with band energies (8 atoms, 243 k-points, bands at 54 k-points): 15 s on 4 vCPUs (AMD EPYC).", "r²SCAN single point with band energies, 6 runs (8 atoms, 243 k-points): from 12 s (bands at 136 k-points) to 24 s (bands at 966 k-points) on 16 vCPUs (AMD EPYC), summing to 1.7 min.", "BoltzTraP2, band interpolation and Boltzmann transport, 4 runs (8 atoms, 5 bands): from 4 s (54 irreducible k-points) to 9 s (966 irreducible k-points) on 4 vCPUs (Intel Xeon), summing to 25 s.", "Together these used 30 vCPU-minutes."]}}